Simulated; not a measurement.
{"property": "core-level binding energies and their shifts (XPS)", "surface": "bare Cu(111)", "species": "InMe2(dmp) ((3-dimethylaminopropyl)dimethylindium), after a reaction on the surface. It is split into C6H15InN (bonded to the surface's Cu) and CH3 (bonded to the surface's Cu). Within the adsorbate 1 In–C and 1 In–N bonds opened.", "structure_from": "r²SCAN+rVV10 in our DFT code relaxed it, after a search with a learned potential. That search was for the whole adsorbate and met this product on the way, so other products may lie lower, and the barrier to it wasn't calculated. In that functional it lies at -1.94 eV from the clean slab and the free adsorbate.", "series": ["Core levels of the products of the adsorption of compounds of In on bare Cu(111), changing the ligands", "Core levels of the products of the adsorption of InMe2(dmp) on the metals, nitrides and oxides that meet in selective deposition, changing the surface"], "slab": "The slab was cut from the bulk crystal, with 4 atomic layers. The lowest 2 are held at the bulk's places. Here its cell has 64 Cu, In, 7 C, 18 H and N in all, on 0.88 nm², which makes 1.14 of the added species per nm².", "definition": "A binding energy is the energy that takes one electron out of that atom's core shell, with the other electrons relaxed and the nuclei held, as in the main line of an X-ray photoelectron spectrum (XPS). It counts from the Fermi level. For a shift from a gas, the clean face's work function is added. A shift is this line less the other, so that a positive one is a higher binding energy. Its initial-state part is the change in the depth of the shell's Kohn–Sham level without a hole, and its final-state part is the rest, which is negative where the hole is better screened. Satellites, multiplets and vibrations are left out.", "method": "Plane-wave PAW DFT in VASP 6.6.1, in r²SCAN, RPBE and PBEsol, all on that one structure, with a cutoff of 450 eV, real-space projectors, Gaussian smearing of 0.15 eV, a shifted 4×4 mesh, and the Coulomb kernel cut off across the vacuum. The PAW files are Cu, In_d, C, H and N_GW. Each energy is the difference of two self-consistent total energies, with and without the hole (ΔSCF). The hole is spherical and has no spin, and the rest of the core is frozen. The runs have no spin. The electron goes to the Fermi level. Our own classical correction, for a charge and its mirror image with the calculated dipole, takes out the repulsion of the hole's periodic images. Charges are Bader's, from critic2, and count the hole's own. They're only a rough guide to a shift, since a hole makes its atom's basin swell, and the border between two atoms of one element moves easily. So a species' gain of Bader electrons overstates what the hole draws from the slab, most of all where its atom is bonded to the surface. A bond here is a distance within about 0.4 Å of the sum of two covalent radii.", "scale": "The calculation gives only differences, so each functional is made to match one measured line of each element, which no shift depends on: In 3d5/2 at 443.9 eV from the Fermi level in indium (as given by the X-Ray Data Booklet); N 1s at 405.52 eV in NH3 gas (as given by Jana and Herbert, 2023); C 1s at 290.84 eV in CH4 gas (as given by Wang and Chong, 2025); Cu 2p3/2 at 932.7 eV from the Fermi level in copper (as given by the X-Ray Data Booklet).", "known_errors": "Our lab check was on faces of metals, clean and with atoms or small molecules. r²SCAN missed 19 measured shifts of the substrate's own top atoms by 0.07 eV on average, or 20% of their mean size (RPBE by 0.06 eV and PBEsol by 0.06 eV), and by 0.1 at most, and had the right sign in 15 of the 15 of 0.2 eV or more. It missed 34 binding energies by 0.20 eV on average, or 0.05% (RPBE by 0.26 eV and PBEsol by 0.27 eV), and by 0.7 at most. In a change of those from one species or surface to another it missed by 0.29 eV, or 23% of the changes' mean size. That met our own marks. It had no case like this one, with such a species on this sort of substrate, so these values' errors may be larger. The scale of In is set in a metallic crystal, and carries over to other materials less well. On such scales r²SCAN's binding energies of gases were off from measurements by -0.1 to +0.1 eV for Sn, -1.2 to -0.3 eV for Ti, -1.1 to -0.3 eV for Cr, +0.3 to +0.4 eV for Fe and +0.2 to +0.9 eV for Co (at most 0.3%), and no other element was tested. A distance between such a line and another element's has that error too, and shifts between like compounds should be surer. On the molecules by which we chose the PAW files, r²SCAN's shifts differed on average from those of all-electron PySCF, whose whole core relaxes, by 0.04 eV for In (2%; 3 molecules; 0.08 eV in the final-state part alone), 0.04 eV for N (1%; 8 molecules; 0.02 eV in the final-state part alone), 0.05 eV for C (1%; 10 molecules; 0.03 eV in the final-state part alone) and 0.09 eV for Cu (16%; 3 molecules; 0.10 eV in the final-state part alone). In tests on Al, Cu or Ru, a line moved by 0.02 eV on average and 0.07 at most with the holes twice as far apart, at the same coverage (6 holes, in PBEsol); by 0.01 eV on average and 0.02 at most with a finer k-mesh (6 holes, in PBEsol); by 0.04 eV on average and 0.14 at most with a cutoff of 600 eV and exact projectors (6 holes, in r²SCAN). At the top of a tall species the holes' distance moved one by 0.11 eV. No thicker slab of a metal was tested. No shift of a surface species from a free molecule was checked against measurements, and such a one also has the error of the face's vacuum level. The lines are for this coverage, and include the field of the species in the other cells. In three PBEsol tests outside metals, a quarter of the coverage moved a line by 0.14 to 0.37 eV, or 14 to 27% of the species' change to the vacuum level. A line also depends on its structure: bonds 0.02 Å shorter moved one molecule's Hf 4f by 0.22 eV.", "substrate": {"about": "Its own lines are of a hole in a supercell of 64 atoms of the bulk crystal, at the slab's calculated lattice. The scales' crystals have lattices of their own, so even a pure metal's line can differ a little from the one that sets its scale.", "binding_energy_eV": {"Cu 2p3/2": {"r²SCAN": 932.8, "RPBE": 932.81, "PBEsol": 932.81}}, "clean_face's_work_function_eV": {"r²SCAN": 4.85, "RPBE": 4.61, "PBEsol": 4.92}, "work_function_with_the_species_in_r²SCAN_eV": 3.67}, "lines": [{"line": "In 3d5/2", "atom": "In1", "which_is": "In in C6H15InN, bonded to 2 C, and to 3 Cu of the surface", "atoms_like_it_with_itself": 1, "bond_lengths_ang": {"C": [2.19, 2.23], "surface Cu": [2.55, 2.7, 2.9]}, "height_over_the_clean_face's_outermost_heavy_atom_ang": 2.2, "binding_energy_eV": {"r²SCAN": 443.7, "RPBE": 443.71, "PBEsol": 443.73}, "shifts": [{"from": "free InMe2(dmp)'s In bonded to 3 C and N", "eV": {"r²SCAN": -0.61, "RPBE": -0.76, "PBEsol": -0.51}, "initial-state_part_in_r²SCAN_eV": 2.0, "final-state_part_in_r²SCAN_eV": -2.61}], "in_r²SCAN": {"bader_charge_without_and_with_the_hole_e": [0.85, 0.87], "species'_gain_of_bader_electrons_with_the_hole": 0.96, "correction_for_the_hole's_images_already_included_eV": -0.01}}, {"line": "N 1s", "atom": "N2", "which_is": "N in C6H15InN, bonded to 3 C, and to Cu of the surface", "atoms_like_it_with_itself": 1, "bond_lengths_ang": {"C": [1.47, 1.47, 1.49], "surface Cu": [2.22]}, "height_over_the_clean_face's_outermost_heavy_atom_ang": 2.5, "binding_energy_eV": {"r²SCAN": 399.81, "RPBE": 399.84, "PBEsol": 399.91}, "shifts": [{"from": "free InMe2(dmp)'s N bonded to 3 C and In", "eV": {"r²SCAN": -0.81, "RPBE": -0.97, "PBEsol": -0.8}, "initial-state_part_in_r²SCAN_eV": 1.21, "final-state_part_in_r²SCAN_eV": -2.02}], "in_r²SCAN": {"bader_charge_without_and_with_the_hole_e": [-1.08, -1.12], "species'_gain_of_bader_electrons_with_the_hole": 0.52, "correction_for_the_hole's_images_already_included_eV": -0.05}}, {"line": "C 1s", "atom": "C3", "which_is": "C in CH3, bonded to 3 H, and to 3 Cu of the surface", "atoms_like_it_with_itself": 1, "bond_lengths_ang": {"H": [1.1, 1.1, 1.1], "surface Cu": [2.19, 2.22, 2.24]}, "height_over_the_clean_face's_outermost_heavy_atom_ang": 1.7, "binding_energy_eV": {"r²SCAN": 283.72, "RPBE": 283.81, "PBEsol": 283.85}, "shifts": [{"from": "free InMe2(dmp)'s C bonded to 3 H and In", "eV": {"r²SCAN": -0.17, "RPBE": -0.29, "PBEsol": -0.08}, "initial-state_part_in_r²SCAN_eV": 2.52, "final-state_part_in_r²SCAN_eV": -2.69}], "in_r²SCAN": {"bader_charge_without_and_with_the_hole_e": [-0.4, -1.21], "species'_gain_of_bader_electrons_with_the_hole": 0.68, "correction_for_the_hole's_images_already_included_eV": -0.01}}, {"line": "C 1s", "atom": "C4", "which_is": "C in C6H15InN, bonded to 3 H and N", "atoms_like_it_with_itself": 2, "bond_lengths_ang": {"H": [1.09, 1.09, 1.1], "N": [1.47]}, "height_over_the_clean_face's_outermost_heavy_atom_ang": 3.0, "binding_energy_eV": {"r²SCAN": 285.69, "RPBE": 285.68, "PBEsol": 285.59}, "shifts": [{"from": "free InMe2(dmp)'s C bonded to 3 H and N", "eV": {"r²SCAN": -1.11, "RPBE": -1.28, "PBEsol": -1.12}, "initial-state_part_in_r²SCAN_eV": 0.89, "final-state_part_in_r²SCAN_eV": -2.0}], "in_r²SCAN": {"bader_charge_without_and_with_the_hole_e": [0.33, -0.8], "species'_gain_of_bader_electrons_with_the_hole": 0.52, "range_of_the_like_atoms'_initial-state_shifts_from_this_one_eV": [0.0, 0.09], "correction_for_the_hole's_images_already_included_eV": -0.05}}, {"line": "C 1s", "atom": "C5", "which_is": "C in C6H15InN, bonded to 2 H, N and C", "atoms_like_it_with_itself": 1, "bond_lengths_ang": {"H": [1.1, 1.1], "N": [1.49], "C": [1.51]}, "height_over_the_clean_face's_outermost_heavy_atom_ang": 3.0, "binding_energy_eV": {"r²SCAN": 285.71, "RPBE": 285.7, "PBEsol": 285.66}, "shifts": [{"from": "free InMe2(dmp)'s C bonded to 2 H, N and C", "eV": {"r²SCAN": -0.84, "RPBE": -1.01, "PBEsol": -0.84}, "initial-state_part_in_r²SCAN_eV": 1.07, "final-state_part_in_r²SCAN_eV": -1.91}], "in_r²SCAN": {"bader_charge_without_and_with_the_hole_e": [0.3, -0.78], "species'_gain_of_bader_electrons_with_the_hole": 0.55, "correction_for_the_hole's_images_already_included_eV": -0.06}}, {"line": "C 1s", "atom": "C6", "which_is": "C in C6H15InN, bonded to 2 H, C and In", "atoms_like_it_with_itself": 1, "bond_lengths_ang": {"H": [1.1, 1.1], "C": [1.52], "In": [2.23]}, "height_over_the_clean_face's_outermost_heavy_atom_ang": 3.6, "binding_energy_eV": {"r²SCAN": 283.6, "RPBE": 283.66, "PBEsol": 283.73}, "shifts": [{"from": "free InMe2(dmp)'s C bonded to 2 H, C and In", "eV": {"r²SCAN": -0.34, "RPBE": -0.51, "PBEsol": -0.3}, "initial-state_part_in_r²SCAN_eV": 1.68, "final-state_part_in_r²SCAN_eV": -2.02}], "in_r²SCAN": {"bader_charge_without_and_with_the_hole_e": [-0.28, -1.12], "species'_gain_of_bader_electrons_with_the_hole": 0.72, "correction_for_the_hole's_images_already_included_eV": -0.08}}, {"line": "C 1s", "atom": "C7", "which_is": "C in C6H15InN, bonded to 3 H and In", "atoms_like_it_with_itself": 1, "bond_lengths_ang": {"H": [1.09, 1.09, 1.09], "In": [2.19]}, "height_over_the_clean_face's_outermost_heavy_atom_ang": 3.6, "binding_energy_eV": {"r²SCAN": 283.37, "RPBE": 283.44, "PBEsol": 283.46}, "shifts": [{"from": "free InMe2(dmp)'s C bonded to 3 H and In", "eV": {"r²SCAN": -0.52, "RPBE": -0.66, "PBEsol": -0.48}, "initial-state_part_in_r²SCAN_eV": 1.47, "final-state_part_in_r²SCAN_eV": -1.99}], "in_r²SCAN": {"bader_charge_without_and_with_the_hole_e": [-0.31, -1.17], "species'_gain_of_bader_electrons_with_the_hole": 0.7, "correction_for_the_hole's_images_already_included_eV": -0.09}}, {"line": "C 1s", "atom": "C8", "which_is": "C in C6H15InN, bonded to 2 H and 2 C", "atoms_like_it_with_itself": 1, "bond_lengths_ang": {"H": [1.1, 1.11], "C": [1.51, 1.52]}, "height_over_the_clean_face's_outermost_heavy_atom_ang": 3.0, "binding_energy_eV": {"r²SCAN": 284.65, "RPBE": 284.66, "PBEsol": 284.65}, "shifts": [{"from": "free InMe2(dmp)'s C bonded to 2 H and 2 C", "eV": {"r²SCAN": -0.85, "RPBE": -1.04, "PBEsol": -0.85}, "initial-state_part_in_r²SCAN_eV": 1.27, "final-state_part_in_r²SCAN_eV": -2.12}], "in_r²SCAN": {"bader_charge_without_and_with_the_hole_e": [0.07, -1.07], "species'_gain_of_bader_electrons_with_the_hole": 0.59, "correction_for_the_hole's_images_already_included_eV": -0.05}}, {"line": "Cu 2p3/2", "atom": "Cu9", "which_is": "surface Cu bonded to 9 Cu, and to In of the species", "atoms_like_it_with_itself": 3, "bond_lengths_ang": {"Cu": "2.49 to 2.53", "species In": [2.7]}, "height_over_the_clean_face's_outermost_heavy_atom_ang": 0.0, "binding_energy_eV": {"r²SCAN": 932.73, "RPBE": 932.74, "PBEsol": 932.72}, "shifts": [{"from": "the substrate's own line", "eV": {"r²SCAN": -0.08, "RPBE": -0.07, "PBEsol": -0.09}, "initial-state_part_in_r²SCAN_eV": -0.06, "final-state_part_in_r²SCAN_eV": -0.02}], "in_r²SCAN": {"bader_charge_without_and_with_the_hole_e": [-0.07, 0.43], "range_of_the_like_atoms'_initial-state_shifts_from_this_one_eV": [-0.09, 0.16], "correction_for_the_hole's_images_already_included_eV": 0.0}}, {"line": "Cu 2p3/2", "atom": "Cu10", "which_is": "surface Cu bonded to 9 Cu, and to C of the species", "atoms_like_it_with_itself": 3, "bond_lengths_ang": {"Cu": "2.51 to 2.55", "species C": [2.22]}, "height_over_the_clean_face's_outermost_heavy_atom_ang": 0.0, "binding_energy_eV": {"r²SCAN": 932.65, "RPBE": 932.66, "PBEsol": 932.66}, "shifts": [{"from": "the substrate's own line", "eV": {"r²SCAN": -0.16, "RPBE": -0.15, "PBEsol": -0.15}, "initial-state_part_in_r²SCAN_eV": -0.14, "final-state_part_in_r²SCAN_eV": -0.02}], "in_r²SCAN": {"bader_charge_without_and_with_the_hole_e": [0.12, 0.62], "range_of_the_like_atoms'_initial-state_shifts_from_this_one_eV": [-0.09, 0.02], "correction_for_the_hole's_images_already_included_eV": 0.0}}, {"line": "Cu 2p3/2", "atom": "Cu11", "which_is": "surface Cu bonded to 9 Cu, and to N of the species", "atoms_like_it_with_itself": 1, "bond_lengths_ang": {"Cu": "2.51 to 2.68", "species N": [2.22]}, "height_over_the_clean_face's_outermost_heavy_atom_ang": 0.2, "binding_energy_eV": {"r²SCAN": 932.43, "RPBE": 932.43, "PBEsol": 932.43}, "shifts": [{"from": "the substrate's own line", "eV": {"r²SCAN": -0.37, "RPBE": -0.38, "PBEsol": -0.38}, "initial-state_part_in_r²SCAN_eV": -0.33, "final-state_part_in_r²SCAN_eV": -0.04}], "in_r²SCAN": {"bader_charge_without_and_with_the_hole_e": [0.15, 0.65], "correction_for_the_hole's_images_already_included_eV": 0.0}}], "agreement_of_the_functionals": {"shifts_whose_sign_they_agree_on": 9, "shifts_whose_sign_they_disagree_on": 0, "other_shifts_within_0.1_eV_of_zero_in_one_or_more": 2, "their_mean_span": "0.14 eV, or 27% of the shifts' mean size"}, "clean_face's_top_atoms'_binding_energies_in_r²SCAN_eV": ["Cu bonded to 9 Cu, 0.0 Å deep: 932.48", "Cu bonded to 12 Cu, 2.0 Å deep: 932.77"], "structure": {"about": "In Å, with z along the outward normal. The atoms with lines are numbered, and the rest of the species and the slab's nearest atoms follow.", "cell_ang": [[10.07, 0.0, 0.0], [-5.035, 8.721, 0.0], [0.0, 0.0, 21.0]], "atoms": ["In1 0.00 0.00 0.00", "N2 -4.56 2.75 0.23", "C3 0.51 4.42 -0.50", "C4 -4.49 4.11 0.78", "C5 -3.50 1.88 0.82", "C6 -1.08 1.44 1.32", "C7 1.25 -1.19 1.36", "C8 -2.09 2.44 0.80", "Cu9 0.47 -1.45 -2.23", "Cu10 -0.77 5.10 -2.18", "Cu11 -4.54 2.89 -1.99", "H 2.01 -1.74 0.81", "H 0.62 -1.88 1.93", "H 1.73 -0.51 2.07", "H 1.38 4.94 -0.08", "H -0.37 4.93 -0.09", "H 0.52 3.41 -0.06", "C -5.85 2.16 0.63", "H -1.52 0.81 2.11", "H -0.24 1.96 1.80", "H -2.05 3.37 1.39", "H -1.84 2.76 -0.24", "H -3.53 0.93 0.28", "H -3.77 1.68 1.86", "H -3.59 4.62 0.43", "H -4.48 4.09 1.88", "H -5.35 4.68 0.43", "H -6.67 2.74 0.20", "H -5.95 2.16 1.73", "H -5.92 1.13 0.27", "Cu -2.06 2.91 -2.29", "Cu 1.74 5.10 -2.18", "Cu 0.49 2.93 -2.18", "Cu -2.02 -1.44 -2.21", "Cu 0.49 -2.89 -4.28", "Cu -2.01 5.80 -4.25", "Cu 1.74 -3.61 -2.27", "Cu 1.72 0.73 -2.22", "Cu -0.78 -3.62 -2.26", "Cu 1.74 -0.72 -4.28", "Cu 2.99 -1.44 -2.25", "Cu -0.77 -0.73 -4.31", "Cu -0.79 0.74 -2.31", "Cu -7.06 2.90 -2.30", "Cu -3.29 0.71 -2.27", "Cu 0.49 5.81 -4.27", "Cu 0.48 7.30 -2.27", "Cu -0.77 3.64 -4.27", "Cu -5.84 0.71 -2.27", "Cu -4.55 1.48 -4.23", "Cu -5.78 3.63 -4.24", "Cu -3.31 3.63 -4.25", "Cu -2.05 -2.91 -4.25", "Cu 0.49 1.49 -4.27"]}, "run_times": ["the ground state of a slab in VASP, in PBEsol and then RPBE and then r²SCAN (91 atoms): 4,107 s on 16 vCPUs (AMD EPYC).", "a core hole of a slab in VASP, in PBEsol and then RPBE and then r²SCAN, 11 runs (91 atoms): 1,413 to 2,739 s each on 16 vCPUs (AMD EPYC, Intel Xeon)."]}